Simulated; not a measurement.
{"formula": "CrTeSe4", "space_group": "C2/m", "property": "electric field gradients and quadrupole couplings", "method": {"name": "r²SCAN+rVV10", "program": "dft", "known_error": "In our tests on 74 crystals, none a known magnet or with a U, 83 quadrupole couplings lay typically 10% from the measured ones, but small ones can be far off, and in four salts with nearly degenerate d orbitals Fe's Mössbauer splittings were mostly 1.6 to 3 times too large."}, "notes": ["The gradients are for atoms at rest. Vzz is the tensor's principal value of largest size. A coupling is the size of eQVzz/h, for the isotope's tabulated quadrupole moment Q (Stone, IAEA, INDC(NDS)-0833, 2021). A site's number counts its element's sites in the structure's order.", "Spin–orbit coupling is left out, which can move the gradients at and beside Te. In our tests it moved some heavy elements' by next to nothing, and Bi's in Bi₂Se₃ by over half.", "The gradients are those of the magnetic state, whose order, uneven filling of the orbitals or slight distortion can give a site a gradient or an asymmetry that the structure's symmetry forbids. Where it makes a site's atoms differ, the largest is given. An NQR line leaves out the hyperfine field of that order, which would split it.", "The remaining notes are on the crystal's structure and ground state.", "r²SCAN+rVV10 can give a metal moments that are too large, or that the real one lacks, and can choose the wrong order."], "caution": "Some of these results are doubtful; see the notes after them.", "structure": {"cell": {"a": 13.38, "b": 3.734, "c": 6.553, "beta": 117.47}, "sites": [["Cr", "2a", 0, 0, 0], ["Te", "2d", 0, 0.5, 0.5], ["Se", "4i", 0.1307, 0, 0.8179], ["Se", "4i", 0.38, 0, 0.7372]], "relaxed_in": "r²SCAN+rVV10", "starting_structure": "a calculated one from the Alexandria database"}, "values": {"sites": {"Cr": {"Vzz_1e21_V_per_m2": 1.68, "asymmetry": 0.06, "Vzz_axis": "towards a neighbouring Se", "isotope": "53Cr", "quadrupole_coupling_size_MHz": 6.08, "highest_NQR_line_MHz": 3.04}, "Te": {"Vzz_1e21_V_per_m2": 6.63, "asymmetry": 0.78}, "Se1": {"Vzz_1e21_V_per_m2": -20.8, "asymmetry": 0.25}, "Se2": {"Vzz_1e21_V_per_m2": 32.6, "asymmetry": 0.22}}}, "ground_state": {"method": "r²SCAN+rVV10", "program": "dft", "energy_above_hull_meV_per_atom": 19, "magnetic_order": "antiferromagnetic", "kind_of_order_is_decided_in_this_method": false}, "notes_on_the_results": {"notes": ["By Löwdin's projections, Cr's d orbitals hold 4.77 electrons, and dxy + dx²−y² − (dxz + dyz)/2 − dz² is +0.06, with z along the axis of Vzz. These counts move charge from anions to cations, so they compare only between sites with like neighbours, and to about 0.03 electron. A positive imbalance makes Vzz more positive, but uneven p orbitals, which aren't counted, often outweigh it.", "At Te, Se1 and Se2, a coarser mesh of k-points may change the gradient by up to a quarter, or by 0.04 × 10²¹ V/m² where it is small.", "The remaining notes are on the crystal's structure and ground state.", "Another structure of this formula, one from Alexandria in space group P2/m, lies 5 meV per atom below the crystal.", "The magnetic order is undecided, since the lowest states are too close to rank with confidence.", "The ground state's bands, in r²SCAN+rVV10, touch or overlap only slightly, and that functional can close a real gap."]}, "run_times": {"this_property": ["r²SCAN+rVV10 single point with electric field gradients, 2 runs (12 atoms, spin-polarised): 25 s (324 k-points) and 40 s (672 k-points) on 16 vCPUs (AMD EPYC).", "r²SCAN+rVV10 single point (12 atoms, 324 k-points, spin-polarised): 46 s on 16 vCPUs (AMD EPYC).", "Together these used 30 vCPU-minutes."]}}